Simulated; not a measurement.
{"formula": "Mg3HgS4", "space_group": "P-43m", "property": "point defect", "of": {"defect": "Li on Hg's site"}, "method": {"name": "HSE06 supercell at one k-point, with the atoms held where r²SCAN left them after a search in PBEsol, and corrected for its size", "program": "VASP 6.6.1, with our DFT code for the band gap and the permittivities, and pydefect 0.10.1 for the correction", "known_error": "Only two deep acceptors' levels were checked, which were 0.06 and 0.13 eV deeper than measured; it binds localised holes less deeply than our study in r²SCAN, by up to 2 eV in the widest gaps."}, "notes": ["This Li has no valence electron left to give once the defect's charge is −1, so at +1 the further holes are on the host's atoms. Only the nearest neighbours are listed, so longer bonds may be left out.", "The remaining notes are on the crystal's structure and ground state.", "The gap in r²SCAN is typically 20 to 30% too narrow, by our tests."], "caution": "Some of these results are doubtful; see the notes after them.", "structure": {"cell": {"a": 5.724}, "sites": [["Mg", "3c", 0, 0.5, 0.5], ["Hg", "1a", 0, 0, 0], ["S", "4e", 0.2587, 0.2587, 0.2587]], "relaxed_in": "r²SCAN", "starting_structure": "a calculated one, made by putting other elements into a structure from the Materials Project or the Crystallography Open Database and relaxing it with the learned potential PET-OMat"}, "values": {"host_band_gap_eV": 2.98, "stable_charges": null, "transition_levels": [{"charges": "+1/-1", "above_valence_band_eV": null, "below_conduction_band_eV": null}]}, "ground_state": {"method": "r²SCAN", "program": "our DFT code", "energy_above_hull_meV_per_atom": 34, "magnetic_order": "none"}, "notes_on_the_results": {"notes": ["Charges from +3 to −1 were calculated, in a supercell of 48 atoms whose images lie 9.9 Å apart. There, at one mean-value k-point, away from Γ, VASP relaxed 15 defect structures with PBEsol, and then, with r²SCAN, the best at each charge that the defect held. A relaxation stops, often at its first step in the second functional, once it is predicted to gain under 4 meV more in the first or 8 meV in the second, and that gain is counted. One that runs out of steps may have up to 50 meV left. The size correction (after Kumagai and Oba) uses a static permittivity of 8.5.", "VASP then ran HSE06 on three of the defect's structures and on the perfect cell, with the atoms held. Those are the states that were stable in r²SCAN or might become so, and the hybrid hasn't tested any other charge. The valence-band top is the perfect cell's highest level, moved by r²SCAN's step from its k-point to the true top, and the gap of 3.0 eV is HSE06's by our DFT code. These values leave out spin–orbit coupling, which narrows the ground state's gap by 0.02 eV.", "As the Fermi level rises through the gap, the defect's charge seems to go from +1 to −1. (+1/−1) isn't settled: at a charge of 0, the study in r²SCAN, with self-interaction taken out, traps its hole, and the hybrid binds it less than that study does, and by under 0.6 eV if at all, on a structure from that study. Whatever that state's energy, the charges +1 and −1 cross 0.67 eV above the valence-band top and 2.31 eV below the conduction-band bottom, so the acceptor level is at least that deep. The charge of +1 may not be stable at all, since the state at a charge of 0 may lie lower.", "Counting from the valence-band top, the study from r²SCAN's energies, in the same gap, has (+1/0) unsettled at 0.17 eV; (0/−1) at 0.87 eV. That study's energy at a charge of 0 isn't plain r²SCAN's, whose self-interaction tends to spread a carrier. The trapped hole's energy is taken from its orbital, as calculated in the same structure without that carrier.", "At a charge of −1, it has 4 S at 2.46 to 2.49 Å, where Hg had 4 S at 2.57 Å. At a charge of +1, it has 4 S at 2.32 to 2.48 Å, where Hg had 4 S at 2.57 Å, and lies 0.4 Å off the site, and 2 S atoms have moved 1.1 Å off their sites, and two S have formed a bond of 2.12 Å.", "With self-interaction taken out, the study in r²SCAN traps a hole 0.87 eV from the valence-band top, at a charge of 0. Methods can differ by half an eV or more on such a carrier, even on one structure.", "These further numbers aren't settled. A state at a charge of 0 isn't counted, since a carrier is bound less than in r²SCAN with its self-interaction taken out. If it is counted, then by HSE06's own states, at +1, 0 and −1, the metastable (0/−1) lies 0.42 eV above the valence-band top.", "HSE06 often makes so wide a gap too narrow, by a few tenths of an eV or, in the widest, by over 2 eV, so levels may lie further from one edge or both than is given, and one just inside the true gap may be missed.", "Another form of this crystal is 4 meV per atom lower, so this one may be unstable to a distortion that this supercell can't hold."]}, "run_times": {"this_property": ["Our DFT code, r²SCAN single point (8 atoms, 54 k-points): 3 s on 4 vCPUs (AMD EPYC 9R45).", "Our DFT code, HSE06 single point with band energies (8 atoms, 54 k-points, bands at 2 k-points): 20 s on 16 vCPUs (AMD EPYC).", "Our DFT code, r²SCAN single point with band energies (8 atoms, 5×5×5 k-mesh, bands at 4 k-points): 5 s on 4 vCPUs (Intel Xeon 6975P-C).", "Our DFT code, r²SCAN DFPT Γ-point phonons, permittivity and Born charges with their ground state (8 atoms, 5×5×5 k-mesh, further k-points of its own for the field's response): 23 s on 16 vCPUs (AMD EPYC).", "pydefect, finite-size charge corrections, 22 runs: 2 to 3 s each on 4 vCPUs, summing to 48 s.", "Its runs, timed or not, include those on the perfect crystal, and the semilocal search for the defect's structures."]}}